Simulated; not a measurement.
{"formula": "Cu3N", "space_group": "Pm-3m", "property": "the gap and the moments in a hybrid functional", "method": {"name": "a hybrid functional, starting from the crystal as relaxed in r²SCAN", "program": "dft", "settings": {"hybrid": "PBE0"}, "run_in": "PBE0", "as_run": ["The DFT code calculated the crystal as relaxed in r²SCAN, with no atom moved, in PBE0, which has 25% exact exchange at every range, with the rest of exchange and correlation from PBE."], "in_general": "Bands and any moments are made self-consistent in the hybrid from the ground state's magnetic order, with atoms held and without spin–orbit coupling. The less a crystal screens, the more exact exchange it needs. In our tests against 125 nonmagnetic solids' measured gaps, HSE06 was mostly nearer where PBE0 gave under 5 eV, which averaged 0.5 too wide. PBE0 was nearer above. Beyond 6.5 eV both fell short. The DFT code gives the levels and the moments, and our own scripts find the band edges among them."}, "notes": ["The DFT code calculated the crystal as relaxed in r²SCAN, with no atom moved, in PBE0, which has 25% exact exchange at every range, with the rest of exchange and correlation from PBE."], "values": {"band_gap_by_PBE0_in_eV": 1.47}, "structure": {"cell": {"a": 3.788}, "sites": [["Cu", "3c", 0, 0.5, 0.5], ["N", "1b", 0.5, 0.5, 0.5]], "relaxed_in": "r²SCAN", "starting_structure": "a measured one from the Crystallography Open Database"}, "notes_on_the_results": {"notes": ["Band gap (PBE0): 1.47 eV, indirect, from R to M. The least direct gap is 2.25 eV, at a point near k = (0.5, 0.5, 0.27). r²SCAN's own gap is 0.23 eV, and its least direct gap is 0.81 eV. Here k is in the reciprocal axes of the conventional cell."]}, "run_times": {"this_calculation": ["PBE0 single point (4 atoms, 256 k-points): 4 s on 16 vCPUs (Intel Xeon).", "PBE0 single point with band energies, 3 runs (4 atoms, 256 k-points): from 6 s (bands at 1 k-point) to 9 s (bands at 7 k-points) on 16 vCPUs (AMD EPYC), summing to 23 s.", "Together these used 7.2 vCPU-minutes."]}}